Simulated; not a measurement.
{"formula": "Zn2Si2As3P", "space_group": "C2", "property": "point defect", "of": {"defect": "Al on Zn's site"}, "method": {"name": "r²SCAN supercell at one k-point, searched from several starting structures in PBEsol, corrected for its size, and set against HSE06's band edges", "program": "VASP 6.6.1, with our DFT code for the band edges and the permittivity, and pydefect 0.10.1 for the correction", "known_error": "Twenty donors' levels were 0.15 eV from measured ones on average, but the seven deeper than 0.1 eV were 0.4 off and the worst 1.4; formation energies were 0.5 eV off for Schottky and Frenkel pairs, nearly all in halides, and a like calculation of neutral oxygen vacancies was 0.8 eV off."}, "notes": ["Charges from +1 to −1 were calculated, in a supercell of 48 atoms whose images lie 10.3 Å apart. There, at one mean-value k-point, away from Γ, VASP relaxed nine defect structures with PBEsol, and then, with r²SCAN, the best at each charge that the defect held. A relaxation stops, often at its first step in the second functional, once it is predicted to gain under 4 meV more in the first or 8 meV in the second, and that gain is counted. One that runs out of steps may have up to 50 meV left. The size correction (after Kumagai and Oba) uses a static permittivity of 12.2 to 12.3 by axis.", "Only the nearest neighbours are listed, so longer bonds may be left out.", "The remaining notes are on the crystal's structure and ground state.", "The gap in r²SCAN is typically 20 to 30% too narrow, by our tests."], "structure": {"cell": {"a": 12.112, "b": 5.557, "c": 5.537, "beta": 116.85}, "sites": [["Zn", "4c", 0.1212, 0, 0.8621], ["Si", "4c", 0.1232, 0.514, 0.3786], ["As", "2a", 0, 0.2726, 0], ["As", "4c", 0.2499, 0.7599, 0.2611], ["P", "2b", 0, 0.74, 0.5]], "relaxed_in": "r²SCAN", "starting_structure": "a calculated one from the Materials Project"}, "values": {"host_band_gap_eV": 1.79, "stable_charges": [1, 0], "transition_levels": [{"charges": "+1/0", "above_valence_band_eV": 1.76, "below_conduction_band_eV": 0.03, "kind": "shallow donor"}], "formation_energy_with_fermi_level_at_valence_band_top_eV": {"+1": -0.45, "0": 1.31, "-1": 3.33}, "formation_energy_with_fermi_level_in_mid_gap_eV": 0.45, "growth_for_these_energies": {"favours_the_defect": "most", "chemical_potentials_from_elements_at_0_K_eV": {"Al": -1.0, "Zn": -0.62}, "in_equilibrium_with": ["solid ZnSiP₂ from the Materials Project", "solid AlAs from the Materials Project", "solid SiAs (structure by analogy)"]}}, "ground_state": {"method": "r²SCAN", "program": "our DFT code", "energy_above_hull_meV_per_atom": 4, "magnetic_order": "none"}, "notes_on_the_results": {"notes": ["Aligned by the mean electrostatic potential, HSE06's valence-band top lies 0.24 eV below r²SCAN's, and its conduction-band bottom 0.12 eV above r²SCAN's, whose gap is 1.43 eV with the supercell's settings. Unless it is said below, a deep level stays put while those edges move, so its depth changes by that edge's shift.", "The level (+1/0) is shallow: no deeper state of its electron was found by a search that began in PBEsol, and a hydrogen-like model with a calculated band mass of 0.37 free-electron masses binds it by roughly 0.033 eV. No negative state was found to be stable in the gap (though the crossing (+1/−1) lies only 0.10 eV inside the conduction band).", "At a charge of +1, it has 1 P at 2.39 Å and 3 As at 2.46 Å, where Zn had 1 P at 2.37 Å and 3 As at 2.45 Å.", "At a charge of −1 it or the atoms near it can rearrange, but the best such structure that was found misses being stable by 0.23 eV where it comes nearest: it has 1 P at 2.41 Å, 3 As at 2.46 to 2.60 Å and 1 Si at 2.62 Å, where Zn had 1 P at 2.37 Å and 3 As at 2.45 Å, and lies 0.3 Å off the site, and one Si atom has moved 1.2 Å towards the defect's site.", "These energies put the crystal 4 meV per atom above its competing phases of other formulas, which is within the functional's error, so it is taken as level with them, which narrows the chemical potentials' range or fixes them.", "At a charge of −1 the extra electrons spread widely from each of the search's usual starting structures that settled in PBEsol, whose conduction band lies too low. So four distorted starting structures were relaxed again at a k-point where that band lies 0.33 eV higher. The lowest structure that kept those electrons localised was relaxed in r²SCAN at the usual k-point, and kept them there too.", "With the Fermi level less than 0.45 eV above the valence-band top its energy is below zero, so it would form until it had pushed the Fermi level back."]}, "run_times": {"this_property": ["Our DFT code, r²SCAN single point (8 atoms, 60 k-points): 9 s on 4 vCPUs (AMD EPYC).", "Our DFT code, HSE06 single point with band energies (8 atoms, 5×5×5 k-mesh, bands at 3 k-points): 1.8 min on 16 vCPUs (AMD EPYC).", "Our DFT code, r²SCAN single point with band energies (8 atoms, 135 k-points, bands at 4 k-points): 13 s on 4 vCPUs (AMD EPYC).", "Our DFT code, r²SCAN DFPT Γ-point phonons, permittivity and Born charges with their ground state (8 atoms, 128 k-points, 9×9×9 k-mesh for the density and further k-points of its own for the field's response): 88 s on 16 vCPUs (AMD EPYC).", "pydefect, finite-size charge corrections, 9 runs: 1 to 2 s each on 4 vCPUs (Intel Xeon), summing to 17 s.", "Its runs, timed or not, include those on the perfect crystal, and any on an element, but not those behind its hull of competing phases."]}}